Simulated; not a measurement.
{"formula": "CaAgMnCl6", "space_group": "P-31c", "property": "magnetic ordering temperature, exchange couplings and magnons", "method": {"name": "r²SCAN linear response, with a classical Monte Carlo", "program": "The DFT code and UppASD 6.0.2"}, "notes": ["The spins are turned slightly, with all the electrons free to relax, and the energy is mapped on E = −Σ J e·e over pairs of unit vectors, so a positive J favours parallel spins.", "The response leaves out the U with which the crystal was relaxed.", "The Curie–Weiss temperature is much rougher than an ordering temperature, and can have the wrong sign where couplings compete.", "A coupling's neighbours are the number of such pairs that an atom of its first site has, on average.", "The remaining notes are on the crystal's structure and ground state.", "r²SCAN+U can choose the wrong magnetic order, or give one to a crystal that really has none."], "caution": "Some of these results are doubtful; see the notes after them.", "values": {"curie_temperature_K": 255, "mean_field_temperature_K": 302, "curie_weiss_temperature_K": 302, "model_keeps_the_order": true, "magnon_bandwidth_meV": 56, "spin_wave_stiffness_meV_Å2": 387, "exchange_stiffness_pJ_per_m": 2.9, "mean_spins_with_what_they_induce_μB": {"Mn": 4.0}, "chief_couplings": [{"pair": "Mn–Mn", "distance_Å": 6.56, "neighbours": 6, "J_meV": 3.61}, {"pair": "Mn–Mn", "distance_Å": 6.93, "neighbours": 6, "J_meV": 5.68}, {"pair": "Mn–Mn", "distance_Å": 9.55, "neighbours": 6, "J_meV": 3.51}]}, "structure": {"cell": {"a": 6.565, "c": 11.606}, "sites": [["Ag", "2b", 0, 0, 0], ["Ca", "2c", "1/3", "2/3", 0.25], ["Mn", "2d", "2/3", "1/3", 0.25], ["Cl", "12i", 0.0325, 0.3561, 0.6274]], "relaxed_in": "r²SCAN+U (U = 1.7 eV on Mn)", "starting_structure": "a calculated one from the Alexandria database"}, "ground_state": {"method": "r²SCAN+U", "program": "dft", "energy_above_hull_meV_per_atom": 33, "magnetic_order": "ferromagnetic"}, "notes_on_the_results": {"notes": ["An oxide or a halide without a gap is often a false metal, whose couplings can be far from the real crystal's.", "In this calculation it is a metal. The moment on Ag (0.14 μB) counts as induced, and not as a spin. Induced moments are by Hirshfeld's partitioning.", "All of one atom's couplings add up to: Mn +78.0 meV. The model fades them out between 12 and 24 Å, and each sum is of the faded ones, though the chief couplings are given whole.", "In the model this order is stable against every small turn, so no spiral, canting or other order lies lower.", "The magnons are from linear spin-wave theory without anisotropy. Their stiffness is the geometric mean of three principal values that run from 350 to 480 meV Å². The higher magnons would be broadened by the electrons' spin flips.", "The response is on a k-mesh of 320 points, with a smearing of 0.1 eV.", "A metal's distant couplings converge slowly. In our test on 142 metals of up to 16 atoms, by the force theorem, a k-mesh 1.5 times as fine, with the couplings faded out by 36 Å, changed the mean-field temperature by a median 1%. It changed those stiffnesses and magnon speeds that we would give as values by a median 3%, and one in ten by over 14%, and it reversed the order's stability against small turns in 9 of the metals.", "The remaining notes are on the crystal's structure and ground state.", "The Mn ions lie on a symmetry axis and, by a rough count from the net moment, may have their d level partly filled. Uniform strains that split it led to no clearly lower state, but no run started from a Jahn–Teller distortion that alternates from ion to ion. So r²SCAN+U could have missed a gap that needs such a distortion, or an order of the orbitals or charges.", "The crystal comes out as a metal with its U, which suits insulators: a U favours moments, and an order of charges or orbitals that would open a gap can be missed."]}, "run_times": {"this_property": ["r²SCAN single point (18 atoms, 48 k-points, spin-polarised, light settings): 57 s on 4 vCPUs (Intel Xeon).", "r²SCAN single point with exchange couplings (18 atoms, 320 k-points, spin-polarised): 7.9 min on 8 vCPUs (Intel Xeon).", "UppASD, classical Heisenberg Monte Carlo temperature scan with the model's ground state and spin waves (2 spins and 268 couplings per cell, supercells of some thousands of spins): 3.0 min on 2 vCPUs (AMD EPYC).", "Together these used 73 vCPU-minutes."]}}